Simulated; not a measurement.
{"material": "Ta₂C on Cd₂SeTe(001)", "family": "metallic compounds on III–V and II–VI semiconductors", "design": {"semiconductor": "Cd2SeTe", "face": "(001)", "contact": "Ta2C"}, "name": "Ta₂C on Cd₂SeTe(001)", "semiconductor": "Cd2SeTe", "semiconductor_face": "(001)", "contact": "Ta2C", "contact_structure": "relaxed from COD 8101059", "contact_space_group": "P-3m1", "spin": "none, so any magnetic order is left out", "terminating_element": null, "segregated_element": null, "method": "Periodic cells of alternating semiconductor and contact, each with two interfaces and its own orientation of the contact, which takes the strain. The learned potential PET-MAD chose each cell's endings and arrangement. Our DFT code then relaxed all but the semiconductor's middle in r²SCAN (PAW, 480 eV). A barrier joins r²SCAN's Fermi level to the bulk's HSE06 band edges through the electrostatic potential in that middle, with spin–orbit coupling in the valence edge. It and the interface energy are means of the cell's two interfaces. The interface energy is against the bulk semiconductor and the strained contact, whose strain energy is the learned potential's, at the chemical potentials given, which are in the middle of any range that is left free, and against the pure element for any added atoms. That with no reservoir has each cell at the potentials that favour it least, of those that the two crystals allow with the difference between the two mixed elements held as given. A relaxation has settled once its forces are under 0.12 eV/Å and the next step promises under 0.03 eV, or once they are under 0.35 eV/Å and two steps have gained under 0.03 eV.", "check_against_measurements": {"summary": "This method failed its comparison with measurements on such contacts. Against 47 published barriers of cleanly laid contacts on III–V crystals, nearly all pure metals and two on an antimony-covered face, it was 0.30 eV off (root mean square), and 0.19 eV too low on average. The difference between two contacts on one crystal was 0.22 eV off, which is worse than the 0.17 eV of predicting none, though the difference between two semiconductors under one metal did beat that. These compounds, the ordered alloys and interface energies are unchecked. So these values are this method's, and aren't known to be a real contact's.", "properties": {}}, "notes": ["with one cell, the barrier is that of the arrangement found, and another search could give a different one", "every interface is clean and at 0 K; the search lets the outer 3 to 4 Å of each crystal mix, which for a reactive metal can take up most or all of the contact, as that may be only 11 Å thick", "the search is short and can miss the lowest arrangement, and the barriers have no image lowering or band bending", "the k-mesh is shifted to leave out the zone's centre, so states at a band's very edge aren't sampled; a negative barrier means that the Fermi level lies in the band, and its size is rough", "VASP supplied the band edges' small steps from the k-mesh to the true extrema, and the spin–orbit shift", "the two mixed elements' chemical potentials differ as the energies of formation of CdSe and CdTe do, or as nearly as the contact allows", "Cd₂SeTe is an ordered crystal, which stands for the alloy with equal parts", "a parent compound's calculated gap is 0.2 to 0.4 eV too narrow, so this crystal's is probably narrower than the real alloy's", "the comparison with measurements above has no II–VI crystal; in a separate one, electron barriers on ZnS, ZnTe and CdTe were nearly 0.4 eV too low"], "caution": "Some of these results are doubtful; see the notes after them.", "electron_barrier_eV": -0.03, "hole_barrier_eV": 1.13, "hse06_band_gap_eV": 1.1, "interface_energy_J_per_m2": 0.85, "interface_energy_with_no_reservoir_J_per_m2": 1.24, "values_are": "means over the cells", "cells_without_a_result": 0, "barrier_standard_error_eV": 0.15, "barrier_standard_error_is": "from the difference between a cell's two interfaces", "chemical_potentials_against_the_elements_eV": {"Cd": -0.55, "Se": -0.95, "Te": -0.55, "Ta": -0.55, "C": -1.1}, "cells": [{"contact_face": "(0001)", "contact_strains_percent": [2.3, -1.6], "area_angstrom2": 101.3, "formula": "C36Cd40Se28Ta72Te21", "electron_barrier_eV": -0.03, "hole_barrier_eV": 1.13, "interface_energy_J_per_m2": 0.85, "rough_electron_barriers_at_the_semiconductors_upper_and_lower_faces_from_the_field_in_its_middle_eV": [0.12, -0.19], "depth_of_the_deepest_atom_whose_bonding_differs_from_the_bulks_angstrom": 4.7, "k_mesh": [4, 2, 1], "largest_force_eV_per_angstrom": 0.034, "relaxation_settled": true, "thickest_mixed_layer_angstrom": 0.0, "contact_atoms": 108, "contact_atoms_over_3.6_angstrom_from_the_semiconductors": 74, "structure_from_the_learned_potential": {"lattice_angstrom": [[4.5, 4.501, 0.0], [-13.501, 9.002, 0.0], [-4.819, 6.729, 41.775]], "species": ["Ta", "Ta", "Ta", "Ta", "Ta", "Ta", "Ta", "Ta", "Ta", "Ta", "Ta", "Ta", "C", "C", "C", "C", "C", "C", "C", "C", "C", "C", "C", "C", "Ta", "Ta", "Ta", "Ta", "Ta", "Ta", "Ta", "Ta", "Ta", "Ta", "Ta", "Ta", "Se", "Se", "Se", "Se", "Se", "Se", "Se", "Cd", "Cd", "Cd", "Cd", "Cd", "Te", "Te", "Te", "Te", "Te", "Cd", "Cd", "Cd", "Cd", "Cd", "Se", "Se", "Se", "Se", "Se", "Cd", "Cd", "Cd", "Cd", "Cd", "Te", "Te", "Te", "Te", "Te", "Cd", "Cd", "Cd", "Cd", "Cd", "Se", "Se", "Se", "Se", "Se", "Cd", "Cd", "Cd", "Cd", "Cd", "Te", "Te", "Te", "Te", "Te", "Cd", "Cd", "Cd", "Cd", "Cd", "Se", "Se", "Se", "Se", "Se", "Cd", "Cd", "Cd", "Cd", "Cd", "Te", "Te", "Te", "Te", "Te", "Cd", "Cd", "Cd", "Cd", "Cd", "Te", "Se", "Se", "Se", "Se", "Se", "Se", "Ta", "Ta", "Ta", "Ta", "Ta", "Ta", "Ta", "Ta", "Ta", "Ta", "Ta", "Ta", "C", "C", "C", "C", "C", "C", "C", "C", "C", "C", "C", "C", "Ta", "Ta", "Ta", "Ta", "Ta", "Ta", "Ta", "Ta", "Ta", "Ta", "Ta", "Ta", "Ta", "Ta", "Ta", "Ta", "Ta", "Ta", "Ta", "Ta", "Ta", "Ta", "Ta", "Ta", "C", "C", "C", "C", "C", "C", "C", "C", "C", "C", "C", "C", "Ta", "Ta", "Ta", "Ta", "Ta", "Ta", "Ta", "Ta", "Ta", "Ta", "Ta", "Ta"], "cartesian_positions_angstrom": [[-6.65, 6.167, -18.677], [-4.4, 8.416, -18.674], [-7.411, 9.164, -18.669], [-9.66, 6.915, -18.658], [-3.642, 5.407, -18.633], [-1.395, 7.66, -18.631], [-10.401, 9.905, -18.587], [-0.624, 4.644, -18.584], [-2.885, 2.38, -18.581], [-8.165, 12.134, -18.578], [2.35, 3.893, -18.548], [0.111, 1.642, -18.549], [-8.384, 5.653, -17.468], [-5.421, 4.932, -17.44], [-3.164, 7.188, -17.437], [-6.139, 7.916, -17.419], [-6.884, 10.862, -17.395], [-9.135, 8.633, -17.381], [-2.404, 4.165, -17.36], [-0.153, 6.416, -17.349], [-12.128, 9.367, -17.331], [0.621, 3.387, -17.31], [-1.63, 1.13, -17.306], [-9.886, 11.615, -17.301], [-7.868, 7.383, -16.25], [-5.605, 9.65, -16.227], [-1.923, 5.942, -16.184], [-4.18, 3.691, -16.178], [-10.878, 8.103, -16.157], [-1.167, 2.938, -16.136], [-4.879, 6.637, -16.155], [-2.644, 8.928, -16.136], [4.116, 4.351, -16.112], [1.889, 2.106, -16.07], [-8.597, 10.31, -16.074], [1.093, 5.16, -16.048], [-2.963, 2.524, -14.272], [-3.202, 7.231, -14.278], [-0.759, 4.739, -14.248], [-5.442, 4.971, -14.254], [-7.076, 8.875, -14.238], [-10.381, 9.676, -14.172], [2.421, 3.87, -14.18], [-0.075, 1.649, -13.725], [-8.737, 6.178, -13.736], [-7.91, 11.895, -13.688], [2.339, 2.421, -11.559], [-2.459, 6.778, -11.488], [-9.341, 6.648, -11.087], [0.167, 6.812, -10.986], [-8.541, 11.36, -10.978], [-0.294, 2.248, -10.973], [-5.063, 6.733, -10.907], [-8.823, 8.835, -9.457], [-4.535, 8.977, -9.31], [-4.578, 4.527, -9.236], [-0.039, 4.688, -9.228], [0.105, 0.054, -9.166], [-11.103, 9.034, -7.858], [-6.831, 4.486, -7.778], [-6.777, 9.009, -7.787], [2.272, 4.482, -7.838], [-2.276, 4.496, -7.803], [-6.75, 11.252, -6.324], [-2.25, 6.751, -6.324], [-6.75, 6.751, -6.324], [-11.251, 11.252, -6.324], [-2.25, 2.25, -6.324], [-9.0, 6.751, -4.631], [0.0, 6.751, -4.631], [-4.5, 6.751, -4.631], [-9.0, 11.252, -4.631], [0.0, 2.25, -4.631], [-9.0, 9.002, -2.94], [-4.5, 4.501, -2.94], [-4.5, 9.002, -2.94], [0.0, 0.0, -2.94], [0.0, 4.501, -2.94], [-11.251, 9.002, -1.47], [-6.75, 4.501, -1.47], [-6.75, 9.002, -1.47], [2.25, 4.501, -1.47], [-2.25, 4.501, -1.47], [-6.75, 11.252, 0.0], [-2.25, 6.751, 0.0], [-6.75, 6.751, 0.0], [-11.251, 11.252, 0.0], [-2.25, 2.25, 0.0], [-9.0, 6.751, 1.693], [0.0, 6.751, 1.693], [-4.5, 6.751, 1.693], [-9.0, 11.252, 1.693], [0.0, 2.25, 1.693], [-9.0, 9.002, 3.384], [-4.5, 4.501, 3.384], [-4.5, 9.002, 3.384], [0.0, 0.0, 3.384], [0.0, 4.501, 3.384], [-11.251, 9.002, 4.854], [-6.75, 4.501, 4.854], [-6.75, 9.002, 4.854], [2.25, 4.501, 4.854], [-2.25, 4.501, 4.854], [-6.75, 11.252, 6.324], [-2.25, 6.751, 6.324], [-6.75, 6.751, 6.324], [-11.251, 11.252, 6.324], [-2.25, 2.25, 6.324], [-8.989, 6.409, 8.03], [0.02, 7.069, 8.139], [-4.533, 6.449, 8.044], [-8.998, 11.096, 7.986], [-0.004, 2.065, 7.931], [-0.247, 4.555, 9.072], [-8.847, 8.689, 9.49], [0.053, -0.137, 9.622], [-5.091, 6.718, 10.741], [-4.406, 3.537, 10.855], [-6.32, 9.552, 11.052], [-2.941, 9.078, 11.328], [-2.169, 5.8, 11.36], [-11.32, 8.449, 11.355], [2.437, 5.76, 11.391], [-10.103, 11.559, 11.453], [0.248, 3.393, 11.481], [-4.766, 8.439, 13.229], [-1.755, 7.66, 13.238], [-10.085, 6.929, 13.248], [-3.987, 5.419, 13.27], [2.013, 3.937, 13.271], [-7.024, 6.165, 13.299], [-0.309, 1.707, 13.333], [-7.798, 9.146, 13.363], [-3.256, 2.412, 13.387], [-8.519, 12.21, 13.368], [-0.999, 4.667, 13.37], [-10.763, 9.948, 13.386], [-3.509, 7.178, 14.483], [-4.271, 10.169, 14.482], [-5.778, 4.936, 14.493], [-6.526, 7.94, 14.509], [-7.265, 10.907, 14.527], [-2.764, 4.174, 14.549], [-0.51, 6.423, 14.555], [-9.539, 8.66, 14.566], [-12.511, 9.437, 14.57], [2.493, 5.68, 14.602], [0.254, 3.408, 14.599], [-10.256, 11.693, 14.611], [-5.263, 6.685, 15.738], [-3.021, 8.913, 15.75], [-8.278, 7.394, 15.765], [-5.994, 9.666, 15.766], [-4.541, 3.694, 15.776], [-2.276, 5.94, 15.785], [0.74, 5.167, 15.806], [-8.997, 10.417, 15.812], [-11.251, 8.151, 15.815], [-1.515, 2.935, 15.821], [1.502, 2.165, 15.82], [3.75, 4.422, 15.821], [-8.482, 12.144, 18.232], [-9.982, 6.894, 18.231], [-10.731, 9.893, 18.231], [-7.732, 9.143, 18.229], [-4.743, 8.404, 18.221], [-1.754, 7.664, 18.22], [-3.25, 2.412, 18.222], [-6.992, 6.153, 18.219], [-4.003, 5.414, 18.22], [-1.001, 4.663, 18.223], [2.011, 3.902, 18.228], [-0.239, 1.653, 18.228], [-10.231, 11.646, 19.471], [-7.228, 10.891, 19.482], [-12.482, 9.395, 19.472], [-9.478, 8.64, 19.481], [-6.485, 7.895, 19.485], [-3.498, 7.157, 19.481], [-0.5, 6.412, 19.469], [-4.235, 10.146, 19.485], [-5.747, 4.907, 19.479], [-2.751, 4.161, 19.469], [0.259, 3.404, 19.463], [2.509, 5.655, 19.462], [3.767, 4.397, 20.704], [-11.23, 8.142, 20.727], [1.517, 2.146, 20.704], [-8.98, 10.392, 20.726], [-5.982, 9.641, 20.744], [-2.99, 8.899, 20.743], [-4.497, 3.655, 20.72], [-8.232, 7.391, 20.744], [-5.241, 6.648, 20.746], [-2.247, 5.905, 20.722], [0.757, 5.153, 20.701], [-1.493, 2.904, 20.702]]}, "structure_relaxed_in_r2scan": {"lattice_angstrom": [[4.5, 4.501, 0.0], [-13.501, 9.002, 0.0], [-4.818, 6.7, 41.752]], "species": ["Ta", "Ta", "Ta", "Ta", "Ta", "Ta", "Ta", "Ta", "Ta", "Ta", "Ta", "Ta", "C", "C", "C", "C", "C", "C", "C", "C", "C", "C", "C", "C", "Ta", "Ta", "Ta", "Ta", "Ta", "Ta", "Ta", "Ta", "Ta", "Ta", "Ta", "Ta", "Se", "Se", "Se", "Se", "Se", "Se", "Se", "Cd", "Cd", "Cd", "Cd", "Cd", "Te", "Te", "Te", "Te", "Te", "Cd", "Cd", "Cd", "Cd", "Cd", "Se", "Se", "Se", "Se", "Se", "Cd", "Cd", "Cd", "Cd", "Cd", "Te", "Te", "Te", "Te", "Te", "Cd", "Cd", "Cd", "Cd", "Cd", "Se", "Se", "Se", "Se", "Se", "Cd", "Cd", "Cd", "Cd", "Cd", "Te", "Te", "Te", "Te", "Te", "Cd", "Cd", "Cd", "Cd", "Cd", "Se", "Se", "Se", "Se", "Se", "Cd", "Cd", "Cd", "Cd", "Cd", "Te", "Te", "Te", "Te", "Te", "Cd", "Cd", "Cd", "Cd", "Cd", "Te", "Se", "Se", "Se", "Se", "Se", "Se", "Ta", "Ta", "Ta", "Ta", "Ta", "Ta", "Ta", "Ta", "Ta", "Ta", "Ta", "Ta", "C", "C", "C", "C", "C", "C", "C", "C", "C", "C", "C", "C", "Ta", "Ta", "Ta", "Ta", "Ta", "Ta", "Ta", "Ta", "Ta", "Ta", "Ta", "Ta", "Ta", "Ta", "Ta", "Ta", "Ta", "Ta", "Ta", "Ta", "Ta", "Ta", "Ta", "Ta", "C", "C", "C", "C", "C", "C", "C", "C", "C", "C", "C", "C", "Ta", "Ta", "Ta", "Ta", "Ta", "Ta", "Ta", "Ta", "Ta", "Ta", "Ta", "Ta"], "cartesian_positions_angstrom": [[-6.659, 6.18, -18.667], [-4.42, 8.418, -18.657], [-7.423, 9.18, -18.641], [-9.679, 6.938, -18.664], [-3.64, 5.402, -18.665], [-1.403, 7.664, -18.669], [-10.424, 9.919, -18.575], [-0.64, 4.661, -18.584], [-2.897, 2.394, -18.575], [-8.184, 12.151, -18.591], [2.332, 3.914, -18.563], [0.098, 1.664, -18.558], [-8.396, 5.653, -17.484], [-5.418, 4.936, -17.462], [-3.162, 7.181, -17.452], [-6.148, 7.919, -17.424], [-6.895, 10.88, -17.394], [-9.149, 8.64, -17.388], [-2.414, 4.19, -17.393], [-0.172, 6.435, -17.368], [-12.156, 9.381, -17.332], [0.605, 3.396, -17.308], [-1.636, 1.144, -17.33], [-9.904, 11.644, -17.324], [-7.882, 7.353, -16.257], [-5.596, 9.669, -16.225], [-1.927, 5.953, -16.188], [-4.179, 3.712, -16.19], [-10.895, 8.116, -16.159], [-1.188, 2.951, -16.134], [-4.89, 6.659, -16.128], [-2.65, 8.943, -16.123], [4.076, 4.376, -16.116], [1.91, 2.134, -16.053], [-8.613, 10.31, -16.09], [1.1, 5.157, -16.054], [-2.987, 2.528, -14.281], [-3.211, 7.249, -14.265], [-0.757, 4.73, -14.252], [-5.457, 4.982, -14.251], [-7.027, 8.802, -14.244], [-10.34, 9.666, -14.166], [2.418, 3.875, -14.149], [-0.032, 1.642, -13.743], [-8.738, 6.142, -13.757], [-7.873, 11.844, -13.724], [2.357, 2.523, -11.513], [-2.446, 6.796, -11.547], [-9.274, 6.628, -11.076], [0.182, 6.804, -10.954], [-8.513, 11.353, -10.988], [-0.286, 2.25, -10.971], [-5.042, 6.717, -10.865], [-8.831, 8.842, -9.455], [-4.532, 8.962, -9.282], [-4.572, 4.517, -9.204], [-0.033, 4.692, -9.189], [0.129, 0.051, -9.179], [-11.094, 9.031, -7.841], [-6.827, 4.486, -7.75], [-6.781, 9.012, -7.771], [2.292, 4.478, -7.83], [-2.266, 4.492, -7.775], [-6.75, 11.252, -6.324], [-2.25, 6.751, -6.324], [-6.75, 6.751, -6.324], [-11.251, 11.252, -6.324], [-2.25, 2.25, -6.324], [-9.0, 6.751, -4.631], [0.0, 6.751, -4.631], [-4.5, 6.751, -4.631], [-9.0, 11.252, -4.631], [0.0, 2.25, -4.631], [-9.0, 9.002, -2.94], [-4.5, 4.501, -2.94], [-4.5, 9.002, -2.94], [0.0, 0.0, -2.94], [0.0, 4.501, -2.94], [-11.251, 9.002, -1.47], [-6.75, 4.501, -1.47], [-6.75, 9.002, -1.47], [2.25, 4.501, -1.47], [-2.25, 4.501, -1.47], [-6.75, 11.252, 0.0], [-2.25, 6.751, 0.0], [-6.75, 6.751, 0.0], [-11.251, 11.252, 0.0], [-2.25, 2.25, 0.0], [-9.0, 6.751, 1.693], [0.0, 6.751, 1.693], [-4.5, 6.751, 1.693], [-9.0, 11.252, 1.693], [0.0, 2.25, 1.693], [-9.0, 9.002, 3.384], [-4.5, 4.501, 3.384], [-4.5, 9.002, 3.384], [0.0, 0.0, 3.384], [0.0, 4.501, 3.384], [-11.251, 9.002, 4.854], [-6.75, 4.501, 4.854], [-6.75, 9.002, 4.854], [2.25, 4.501, 4.854], [-2.25, 4.501, 4.854], [-6.75, 11.252, 6.324], [-2.25, 6.751, 6.324], [-6.75, 6.751, 6.324], [-11.251, 11.252, 6.324], [-2.25, 2.25, 6.324], [-8.949, 6.571, 8.064], [0.024, 7.085, 8.133], [-4.52, 6.378, 8.024], [-9.005, 10.713, 7.905], [-0.006, 2.018, 7.926], [0.023, 4.541, 9.021], [-8.656, 7.657, 10.661], [0.066, -0.444, 9.242], [-5.118, 6.755, 10.726], [-4.412, 3.61, 10.826], [-6.332, 9.673, 11.012], [-2.954, 9.053, 11.265], [-2.191, 5.814, 11.318], [-11.613, 8.552, 11.384], [2.36, 5.77, 11.332], [-10.144, 11.561, 11.41], [0.187, 3.412, 11.441], [-4.783, 8.482, 13.178], [-1.799, 7.663, 13.204], [-10.119, 6.976, 13.187], [-3.997, 5.408, 13.226], [1.967, 3.933, 13.193], [-7.032, 6.161, 13.242], [-0.333, 1.689, 13.269], [-7.814, 9.137, 13.293], [-3.267, 2.405, 13.351], [-8.57, 12.182, 13.344], [-1.042, 4.672, 13.332], [-10.772, 9.954, 13.334], [-3.535, 7.181, 14.441], [-4.284, 10.179, 14.431], [-5.796, 4.935, 14.454], [-6.544, 7.934, 14.459], [-7.294, 10.91, 14.502], [-2.783, 4.163, 14.532], [-0.526, 6.412, 14.518], [-9.552, 8.675, 14.53], [-12.55, 9.443, 14.54], [2.469, 5.683, 14.582], [0.216, 3.395, 14.566], [-10.301, 11.688, 14.58], [-5.275, 6.689, 15.692], [-3.032, 8.92, 15.704], [-8.29, 7.39, 15.715], [-6.016, 9.658, 15.698], [-4.557, 3.693, 15.719], [-2.303, 5.934, 15.729], [0.714, 5.171, 15.774], [-8.998, 10.403, 15.773], [-11.266, 8.15, 15.75], [-1.549, 2.938, 15.786], [1.471, 2.164, 15.779], [3.721, 4.426, 15.787], [-8.503, 12.145, 18.2], [-10.0, 6.884, 18.19], [-10.754, 9.891, 18.2], [-7.747, 9.136, 18.187], [-4.755, 8.398, 18.186], [-1.774, 7.656, 18.195], [-3.274, 2.402, 18.196], [-7.008, 6.148, 18.174], [-4.023, 5.408, 18.192], [-1.021, 4.654, 18.205], [1.988, 3.896, 18.2], [-0.26, 1.648, 18.195], [-10.249, 11.637, 19.434], [-7.242, 10.882, 19.437], [-12.498, 9.388, 19.437], [-9.491, 8.632, 19.437], [-6.5, 7.888, 19.438], [-3.51, 7.149, 19.445], [-0.518, 6.403, 19.44], [-4.247, 10.14, 19.441], [-5.76, 4.898, 19.444], [-2.767, 4.152, 19.44], [0.238, 3.396, 19.432], [2.49, 5.648, 19.429], [3.753, 4.387, 20.665], [-11.239, 8.134, 20.675], [1.501, 2.138, 20.669], [-8.988, 10.382, 20.675], [-5.99, 9.632, 20.698], [-2.995, 8.891, 20.696], [-4.51, 3.645, 20.686], [-8.239, 7.382, 20.69], [-5.249, 6.639, 20.696], [-2.26, 5.899, 20.688], [0.744, 5.14, 20.669], [-1.508, 2.889, 20.672]]}}], "notes_on_the_results": {"notes": ["in cell 1 the two interfaces together are rich in the semiconductor's anions, as the search could choose among a face's endings and add atoms; a real contact with fewer to draw on could have another barrier", "at electron barriers under 0.14 eV the Fermi level is inside r²SCAN's own conduction band, whose electrons may hold the barrier up", "the search could add or remove atoms at the chemical potentials given, as if from a reservoir, and the interface energy includes what that gained; had the two crystals been their only source, with pure elements left over or the alloy's proportions shifted, the same cells would give 1.24 J/m², or less if those elements reacted in turn", "along (001) this ordered alloy is a stack of pure planes, and the search tried only three of each face's four endings, so which parent compound's layer meets the contact, and a surplus of up to a plane, may come from that limit or from only a slight preference"]}, "run_times": ["structure search with the learned potential PET-MAD, 2 runs (107 to 197 atoms): 332 to 686 s each on 16 vCPUs (Intel Xeon).", "r²SCAN relaxation in our DFT code (197 atoms): 397 s on 60 vCPUs (AMD EPYC).", "r²SCAN single point in our DFT code (197 atoms): 429 s on 60 vCPUs (AMD EPYC)."]}